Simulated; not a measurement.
{"formula": "InGa7Sb8", "space_group": "F-43m", "property": "second-order optical susceptibility", "method": {"name": "r²SCAN perturbation theory to third order, for the electrons at low frequency with the ions held, on the structure from r²SCAN+rVV10", "program": "The DFT code, with our own scripts for the figures over directions", "known_error": "The error of these figures isn't known, since our tests against measurement counted no such run."}, "notes": ["The response has local fields but no excitons, and keeps r²SCAN's own gap, which is about 0.3 eV on its k-mesh, though a mesh can miss the band edges.", "A direction in square brackets is a lattice vector's.", "The remaining notes are on the crystal's structure and ground state.", "With spin–orbit coupling a gap in r²SCAN+rVV10 is usually too narrow, so it needn't be nearer the real one than the gap without."], "caution": "Some of these results are doubtful; see the notes after them.", "structure": {"cell": {"a": 12.317}, "sites": [["In", "4a", 0, 0, 0], ["Ga", "4b", 0.5, 0.5, 0.5], ["Ga", "24g", 0.0002, 0.25, 0.25], ["Sb", "16e", 0.375, 0.375, 0.375], ["Sb", "16e", 0.8707, 0.8707, 0.8707]], "relaxed_in": "r²SCAN+rVV10", "starting_structure": "an ordered model of a disordered alloy, made by putting other elements into a structure from the Materials Project or the Crystallography Open Database and relaxing it with the learned potential PET-OMat"}, "values": {"powder_d_pm_per_V": null, "largest_d_with_pump_and_harmonic_polarised_alike_pm_per_V": null}, "ground_state": {"method": "r²SCAN+rVV10", "program": "dft", "energy_above_hull_meV_per_atom": 10, "magnetic_order": "none"}, "notes_on_the_results": {"notes": ["This run failed a check, so its figures are only in these notes, as calculated, and aren't given as values. In r²SCAN+rVV10 the gap is only 0.26 eV, under our limit of 0.3 eV, below which a response of third order may be far off. In r²SCAN+rVV10 the least direct gap is only 0.26 eV, under our limit of 0.7 eV, below which a response of third order depends strongly on the gap, and may not be converged.", "d = χ⁽²⁾/2 in pm/V, with x, y and z along a, b and c: d₁₄ = −480, and symmetry gives the rest.", "Kurtz and Perry's root mean square over orientations, as for a powder, is 406 pm/V. With the pump and its harmonic polarised alike, d reaches 555 pm/V, along [111].", "The electrons' refractive index at low frequency is 3.984. Miller's ratio, the powder's d over the cube of the mean susceptibility of 14.9, is 0.123 pm/V. The run bounds its own numerical error at 2.08 pm/V in an entry of d.", "Spin–orbit coupling, which this response leaves out, closes the crystal's calculated gap, and if it closes the real one these values don't hold.", "The remaining notes are on the crystal's structure and ground state.", "In r²SCAN+rVV10, a gap as narrow as this crystal's is often half the real one, or less."]}, "run_times": {"this_property": ["r²SCAN DFPT Raman tensors and χ⁽²⁾ with their ground state (16 atoms, 3×3×3 k-mesh, 5×5×5 k-mesh for the density and further k-points of its own for the field's response): 58 min on 16 vCPUs (AMD EPYC)."]}}